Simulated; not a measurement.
{"property": "adsorption energy", "adsorbate": "H", "adsorbate_name": "hydrogen atom", "adsorbate_formula": "H", "surface": "Ru(0001), with a quarter layer of O in hcp hollows (2×2)", "series": ["Adsorption of single atoms on Ru(0001), with a quarter layer of O in hcp hollows (2×2), changing the element", "Adsorption of H on metals with adsorbed O, changing the metal, with its usual cover of O", "Adsorption of H on the metals, nitrides and oxides that meet in selective deposition, changing the surface", "Adsorption of H on Ru(0001), changing how the surface is ended"], "definition": "The energy of the slab with one adsorbate, less those of the relaxed clean slab and the free adsorbate, so that a negative one means binding. It has no zero-point, thermal or spin–orbit term.", "method": "Plane-wave PAW DFT, with a dipole correction and Gaussian smearing of 0.2 eV, extrapolated to none. r²SCAN+rVV10 relaxed the slabs at a cutoff of 570 eV with a shifted 2×2 mesh, and their energies are single points with a shifted 3×3 mesh. rev-vdW-DF2, vdW-DF2 and RPBE each relaxed the lowest structure and its references again, with no search of its own (so a looser form may be lower in it) and with the slab scaled to its own lattice, at 510 eV (570 for vdW-DF2). The free adsorbate is in a box, at Γ with 0.01 eV of smearing. The DFT code's cutoffs are the middle of a smooth edge, and its single points have its search for lower electronic states. The slab's runs have no spin, and that with the adsorbate was tested for a magnetic state.", "slab": "The slab was cut from the bulk crystal, with 4 atomic layers. The lowest 2 are held at the bulk's places. Its cell has 64 Ru and 4 O, and one adsorbate on one side, which is 0.99 per nm².", "search": "The learned potential PET-MAD with D3 and another learned potential proposed poses from 128 starts and 8 further moves. DFT took a few steps in 10 trials, and went on to relax 3. The search didn't look for reactions with the surface or for sites beneath it, which may lie lower. Starts were put in contact, so a barrier may lie between the gas and a structure here.", "known_errors": "This sort of face wasn't checked against measurements. On others r²SCAN+rVV10 mostly bound small adsorbates too strongly, with mean errors of 23% for atoms, radicals and CO on bare metals, 31% for other molecules there and 41% on bare conducting compounds. Against the RPA on its own structures, on Cu, Ru, Mo and TiN, r²SCAN+rVV10 bound molecules more strongly by 0.42 eV on average (44%, in 38 cases), and atoms and radicals by 0.45 eV (12%, in 17). rev-vdW-DF2 did so by 21% and 13%. In 70 random cases, two searches that were at least as thorough as this one differed by over 0.05 eV in five (by up to 1.2 eV, or about 50%), and in a sixth only one of them found a minimum with the molecule whole. So a lower structure is missed in a few per cent or more. In 25 cases, 1.3 to 2 times the area moved the energy by 0.02 eV on average (1%), and 0.19 at most. On ten metallic faces two more held layers moved CO's and O's energies by 0.06 eV on average (2%), and by 0.13 at most.", "adsorption_energy_eV": {"r²SCAN+rVV10": -2.76, "rev-vdW-DF2": -2.78, "vdW-DF2": -2.5, "RPBE": -2.5}, "agreement": "The 4 functionals agree on the sign. They span 0.28 eV, or 10% of r²SCAN+rVV10's value.", "the_same_from_half_of_H2_eV": {"r²SCAN+rVV10": -0.43, "rev-vdW-DF2": -0.35, "vdW-DF2": -0.05, "RPBE": -0.21}, "in_r²SCAN+rVV10": {"geometry": {"about": "A bond here is a distance within 0.4 Å of the sum of two covalent radii, or 0.3 Å with H.", "binding": "It is bonded to 3 Ru of the surface, in a hollow with an atom of the next layer beneath it.", "bonds_to_the_surface": {"adsorbate H to surface Ru (which had 1 O among its neighbours)": {"ang": [1.87, 1.89], "bond_index_ICOBI": [0.23, 0.21]}, "adsorbate H to surface Ru": {"ang": [1.87], "bond_index_ICOBI": [0.24]}}, "height_of_its_lowest_H_over_the_outermost_O_ang": -0.09, "largest_move_in_the_slab_but_for_H_ang": {"O": 0.06}, "shortest_distance_to_its_periodic_images_ang": 10.79}, "parts_of_the_energy_eV": {"straining_the_slab": 0.05, "joining_the_two_in_those_shapes": -2.81}, "rVV10's_term_within_the_whole_eV": -0.05, "bader_charges_e": {"net_on_the_adsorbate's_atoms": -0.24, "at_its_closest_bonds_before_and_after": {"surface Ru": [-0.01, 0.05], "surface Ru (which had 1 O among its neighbours)": [0.24, 0.3]}}, "work_function_clean_and_covered_eV": [5.29, 5.32], "d_band_centre_of_the_clean_site_from_the_fermi_level_eV": {"Ru": -1.81}, "moments_muB": {"free_adsorbate": 1.0, "clean_slab": 0.0, "slab_with_the_adsorbate": 0.0, "of_which_on_the_adsorbate_by_hirshfeld": 0.0}, "vibrations": {"about": "Harmonic and unscaled. The slab is fixed. Modes against the surface are rough, and those under 100 cm⁻¹ aren't listed.", "adsorbed_per_cm": [1155, 798, 754], "change_of_zero_point_energy_on_adsorption_eV": 0.17}, "other_relaxed_structures": [{"binding": "It is bonded to 3 Ru of the surface, in a hollow with no atom of the next layer beneath it.", "closest_bonds": ["adsorbate H to surface Ru (which had 1 O among its neighbours), 1.89 Å", "adsorbate H to surface Ru (which had 1 O among its neighbours), 1.89 Å"], "energy_from_the_same_zero_eV": -2.74}, {"binding": "It is bonded to 1 Ru of the surface.", "closest_bonds": ["adsorbate H to surface Ru, 1.63 Å"], "energy_from_the_same_zero_eV": -2.61}], "structure": {"about": "In Å, from the slab's nearest atom, with z along the outward normal.", "cell_ang": [[10.788, 0.0, 0.0], [-5.394, 9.343, 0.0], [0.0, 0.0, 24.0]], "adsorbate": ["H 0.02 -1.49 1.12"], "nearest_atoms_of_the_slab": ["Ru 0.00 0.00 0.00", "Ru 1.30 -2.41 0.11", "Ru -1.29 -2.41 0.11", "O 2.77 -1.58 1.21", "O -2.74 -1.58 1.21", "Ru 0.01 -1.61 -2.01", "Ru 2.70 0.07 0.07", "Ru 0.00 -4.61 0.06", "Ru -2.70 0.07 0.07", "Ru 1.38 0.77 -2.02"]}}, "as_the_other_functionals_relaxed_it": {"rev-vdW-DF2": {"lattice_longer_by_percent": 0.5, "bond_from_its_H_to_Ru_ang": 1.88}, "vdW-DF2": {"lattice_longer_by_percent": 3.6, "bond_from_its_H_to_Ru_ang": 1.88}, "RPBE": {"lattice_longer_by_percent": 1.4, "bond_from_its_H_to_Ru_ang": 1.88}}, "orbital_levels_from_the_vacuum_eV": {"about": "An empty level within 1.2 eV of the vacuum is left out.", "r²SCAN+rVV10": {"free_adsorbate": {"highest_filled": -7.98}}}, "runs_below": "They are those on the slab with its adsorbate, and any that ran out of memory. The references' had like inputs, and are left out with their warnings. The first steps were stopped after six on purpose, which the DFT code can call a failure.", "run_times": ["relaxations with a learned potential, and not DFT (69 atoms): 3 s on one shared H100.", "search for poses with the learned potential PET-MAD-S 1.6.0 and D3 (69 atoms): 265 s on 16 vCPUs (AMD EPYC).", "r²SCAN+rVV10 first steps from several poses in the DFT code, 3 runs (69 atoms): 257 to 791 s each on 8 vCPUs (AMD EPYC).", "r²SCAN+rVV10 forces at displaced structures, for vibrations, in the DFT code (69 atoms): 337 s on 8 vCPUs (AMD EPYC).", "r²SCAN+rVV10 single point (69 atoms): 1,184 s on 16 vCPUs (AMD EPYC).", "r²SCAN+rVV10 single point, 2 runs (69 atoms): 251 to 285 s each on 8 vCPUs (AMD EPYC).", "rev-vdW-DF2 relaxation (69 atoms): 102 s on 8 vCPUs (AMD EPYC).", "rev-vdW-DF2 single point (69 atoms): 118 s on 8 vCPUs (AMD EPYC).", "vdW-DF2 relaxation (69 atoms): 156 s on 8 vCPUs (AMD EPYC).", "vdW-DF2 single point (69 atoms): 113 s on 8 vCPUs (AMD EPYC).", "RPBE relaxation (69 atoms): 84 s on 8 vCPUs (AMD EPYC).", "RPBE single point (69 atoms): 118 s on 8 vCPUs (AMD EPYC)."]}